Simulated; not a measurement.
{"formula": "NaSmS2", "space_group": "R-3m", "property": "lattice thermal conductivity", "of": {"temperature_K": 600}, "method": {"name": "the phonons' Boltzmann equation with three-phonon, four-phonon and isotope scattering, and wave-like tunnelling between branches, on forces from r²SCAN", "program": "Our DFT code, phono3py 4.13 and FourPhonon 1.3, with our own scripts for the force constants", "known_error": "In our test of r²SCAN near 300 K on 7 crystals with such strongly damped phonons, it was typically a factor of 1.4 from the measured value, and mostly too low."}, "notes": ["The crystal is taken as perfectly ordered, and any mixing of its elements on one kind of site, as in a solid solution, would usually lower the conductivity, and greatly if their masses differ widely.", "The conductivity is a mean over directions, for the perfect lattice as it is at 0 K, whether or not that survives to this temperature.", "The force constants were fitted to the forces in 108 randomly displaced supercells, with Born charges found by perturbation theory in our DFT code with r²SCAN.", "The strongest bonds set the cubic forces' share, which says little of a loosely held atom.", "The carriers' medians are weighted by the heat that each mode carries, and that of the free path needn't be the product of the other two. These medians follow whichever modes still carry the heat, so more scattering can raise them.", "The carriers' speed along a direction is only its part that way, and the figures that name no direction are of the mean.", "Branches are counted from the lowest at each wavevector.", "The phonons' mesh has 3,249 wavevectors, and a listed mode's share of the heat is that of all its equivalent wavevectors together. The modes nearest Γ also stand for the longer waves that the mesh misses, so their shares, and those of the lowest frequencies, depend on the mesh. The four-phonon rates are sampled at random, so the lifetime and share of a mode that is scattered mostly that way can be far off.", "Tunnelling between branches is in the conductivity, and is left out of the shares of the heat and of the medians.", "The 4f levels of Sm, which scatter phonons and hold heat in a real crystal, are left out.", "Wavevectors q are in the reciprocal axes of the conventional cell.", "Our tests of these vibrations against measurement had no crystal with a partly filled 4f shell in the core.", "The remaining notes are on the crystal's structure and ground state.", "Sm is calculated as trivalent, with its 4f electrons held in the core, so their moment and levels are left out. Its PAW file is pslibrary's, regenerated with an added f projector that was set by agreement with VASP.", "Sm's empty 4f level may really lie below the conduction band, and narrow the gap.", "The gap in r²SCAN is usually too narrow, unless a real 4f level lies inside it."], "caution": "Some of these results are doubtful; see the notes after them.", "structure": {"cell": {"a": 4.063, "c": 19.901}, "sites": [["Na", "3a", 0, 0, 0], ["Sm", "3b", 0, 0, 0.5], ["S", "6c", 0, 0, 0.2443]], "relaxed_in": "r²SCAN", "starting_structure": "a calculated one from the Materials Project"}, "values": {"conductivity_W_per_m_K": 1.7, "conductivity_by_axis_W_per_m_K": {"a": 2.1, "b": 2.1, "c": 0.92}, "isotopically_pure_conductivity_W_per_m_K": 1.7, "conductivity_in_100_nm_grains_W_per_m_K": 1.4, "conductivity_by_axis_within_one_100_nm_grain_W_per_m_K": {"a": 1.8, "b": 1.8, "c": 0.62}, "frequency_below_which_heat_is_carried_in_100_nm_grains_cm-1": {"50%": 73, "90%": 133}, "percent_of_heat_by_the_lowest_three_branches_in_100_nm_grains": 89, "lattice_thermal_diffusivity_mm2_per_s": 1.0, "isochoric_heat_capacity_MJ_per_m3_K": 1.72, "heat_carriers": {"median_free_path_nm": 8.8, "median_speed_km_per_s": 2.4, "median_lifetime_ps": 3.4, "percent_of_heat_capacity_that_carries_half_the_heat": 2.2}, "heat_carriers_along_the_best_direction": {"median_speed_km_per_s": 1.8, "median_lifetime_ps": 3.2, "percent_of_heat_capacity_that_carries_half_the_heat": 1.6}, "heat_carriers_along_the_worst_direction": {"median_speed_km_per_s": 1.9, "median_lifetime_ps": 10, "percent_of_heat_capacity_that_carries_half_the_heat": 0.09}, "frequency_below_which_heat_is_carried_cm-1": {"50%": 67, "90%": 117}, "percent_of_heat_by_frequency_cm-1": {"0 to 20": 10, "20 to 40": 19, "40 to 60": 15, "60 to 80": 19, "80 to 100": 18, "100 to 120": 10, "120 to 140": 2, "140 to 160": 1, "160 to 180": 1, "180 to 200": 1, "over 200": 5}, "percent_of_heat_by_branch": {"1": 17, "2": 34, "3": 39, "4": 2, "5": 1, "6": 1, "7 to 12": 6}, "modes_that_carry_the_most_heat": [{"branch": 3, "at": "q = (1/19, 0, 0)", "equivalent_wavevectors": 6, "frequency_cm-1": 26, "speed_km_per_s": 5.1, "lifetime_ps": 22, "percent_of_heat": 4.9}, {"branch": 3, "at": "q = (0, 0, 1/3)", "equivalent_wavevectors": 2, "frequency_cm-1": 22, "speed_km_per_s": 3.8, "lifetime_ps": 57, "percent_of_heat": 3.1}, {"branch": 2, "at": "q = (1/19, 0, 1/3)", "equivalent_wavevectors": 6, "frequency_cm-1": 20, "speed_km_per_s": 2.6, "lifetime_ps": 44, "percent_of_heat": 2.7}, {"branch": 1, "at": "q = (1/19, 0, 1/3)", "equivalent_wavevectors": 6, "frequency_cm-1": 20, "speed_km_per_s": 2.6, "lifetime_ps": 44, "percent_of_heat": 2.7}, {"branch": 2, "at": "q = (1/19, 0, 0)", "equivalent_wavevectors": 6, "frequency_cm-1": 15, "speed_km_per_s": 3.0, "lifetime_ps": 21, "percent_of_heat": 1.6}, {"branch": 3, "at": "q = (0, 1/19, 1/3)", "equivalent_wavevectors": 6, "frequency_cm-1": 32, "speed_km_per_s": 4.2, "lifetime_ps": 10, "percent_of_heat": 1.6}, {"branch": 1, "at": "q = (0, 1/19, 1/3)", "equivalent_wavevectors": 6, "frequency_cm-1": 20, "speed_km_per_s": 2.6, "lifetime_ps": 27, "percent_of_heat": 1.5}, {"branch": 2, "at": "q = (2/19, 0, 1/3)", "equivalent_wavevectors": 6, "frequency_cm-1": 31, "speed_km_per_s": 2.6, "lifetime_ps": 30, "percent_of_heat": 1.2}], "heat_capacity_weighted_anharmonic_linewidth_percent_of_frequency": 6.1, "that_linewidth_without_four_phonon_scattering_percent": 3.7, "cubic_forces_at_classical_thermal_displacements_percent_of_harmonic": 29, "four_phonon_percent_of_heat_carrying_phonons_scattering": 17, "tunnelling_percent_of_conductivity": 8}, "ground_state": {"method": "r²SCAN", "program": "our DFT code", "energy_above_hull_meV_per_atom": 0, "magnetic_order_without_4f_moments": "none"}, "notes_on_the_results": {"notes": ["The conductivity would be 23% higher without four-phonon scattering, and 1% lower in the relaxation-time approximation.", "Our own correction for the longest sound waves, which phono3py's mesh samples poorly, gives 8% of the conductivity.", "The grains' walls are taken to scatter every phonon. The conductivity in grains includes 0.13 W/(m K) of tunnelling, which was calculated again with the walls' scattering added to the modes' widths. The values by axis within one grain include tunnelling.", "Tunnelling isn't calculated again for the mean values without four-phonon scattering and with one isotope of each element, but is held at 0.13 W/(m K).", "By the fitted force constants, the lowest optical mode at Γ is 117 cm⁻¹, moving the atoms mostly perpendicular to c, with 76% of its kinetic energy on Na and 21% on Sm; and the lowest mode of the waves that double the cell, at q = (0, 0, 3/2), is 41 cm⁻¹, moving the atoms mostly perpendicular to c, with 78% of its kinetic energy on Sm and 22% on S. A mode can be low because its atoms are heavy, so these shares needn't show which atom is held most loosely.", "At 600 K its phonons are strongly damped. Heat then also shifts their frequencies, which is left out, and can change the value by a third or more.", "A separate calculation of its harmonic spectrum, by frozen waves, found no imaginary mode at its own wavevectors.", "The remaining notes are on the crystal's structure and ground state.", "Learned potentials relaxed some other structures of this formula and put them higher, and DFT didn't calculate them, so one may still be lower."]}, "run_times": {"this_property": ["Drawing of randomly displaced supercells: 1 s on 4 vCPUs (Intel Xeon).", "Our DFT code, r²SCAN single point, 16 runs: from 9 s (32 atoms, 12 k-points) to 17 s (32 atoms, 24 k-points) on 16 vCPUs (AMD EPYC), summing to 3.3 min.", "Our DFT code, r²SCAN single point, 96 runs: from 8 s (16 atoms, 2×2×2 k-mesh) to 26 s (24 atoms, 18 k-points) on 4 vCPUs (AMD EPYC), summing to 27 min.", "Our DFT code, r²SCAN DFPT permittivity and Born charges with their ground state (4 atoms, 108 k-points, 256-point k-mesh for the field's response in a reduced basis, 400-point k-mesh for the sum of the electric susceptibility): 73 s on 4 vCPUs (AMD EPYC).", "phono3py and FourPhonon, phonon Boltzmann transport with three-phonon scattering and randomly sampled four-phonon processes, after a fit of force constants to given forces (4 atoms, 3,249 three-phonon q-points): 2.5 min on 16 vCPUs (AMD EPYC).", "Together these used 3.4 vCPU-hours."]}}